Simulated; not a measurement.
{"formula": "SiO2", "space_group": "P6_222", "property": "refractive index and optical absorption", "method": {"name": "r²SCAN by independent particles, moved to HSE06's gap, without excitons, local fields, phonons or spin–orbit coupling", "program": "dft", "known_error": "In our tests on 54 crystals with direct gaps over 1.2 eV, it missed the refractive index measured below the gap by 3% on average, while Abbe numbers were about a quarter too high, and absorption near the edge was often only half the measured."}, "notes": ["The onsets share the error of HSE06's gap. In our tests on 19 crystals other than halides to which it gave over 6 eV, HSE06 missed the measured gap, mostly an edge of absorption, by 0.65 eV on average, and was usually too narrow.", "The remaining notes are on the crystal's structure and ground state.", "A real form can lie above another if it is made at high pressure or temperature. DFT can also misrank two forms, as r²SCAN puts rutile above anatase, and hcp Co above bcc.", "The gap in r²SCAN is typically 20 to 30% too narrow, by our tests."], "caution": "The crystal's structure or ground state is in some doubt; see the notes after the results.", "structure": {"cell": {"a": 5.06, "c": 5.54}, "sites": [["Si", "3c", 0.5, 0, 0], ["O", "6j", 0.2083, 0.4166, 0.5]], "relaxed_in": "r²SCAN", "starting_structure": "a measured one from the Crystallography Open Database"}, "values": {"refractive_index_at_long_wavelengths": 1.49, "electronic_permittivity": 2.21, "refractive_index_at_589_nm": 1.5, "birefringence_at_long_wavelengths": 0.0, "birefringence_at_589_nm": 0.0, "abbe_number": 91, "onset_of_direct_absorption_at_1_per_μm_eV": 9.23, "onset_above_band_gap_eV": 1.73, "onset_of_direct_absorption_at_10_per_μm_eV": 9.54, "direct_absorption_at_589_nm_per_μm": 0, "efficiency_of_an_ideal_solar_cell_0.5_μm_thick_by_direct_absorption_percent": 0.0}, "measured": ["Measured on SiO2 (α-quartz, P3121): electronic permittivity 2.4.", "Measured on SiO2 (amorphous): electronic permittivity 2.13.", "Measured: refractive index 1.54 (high (β) quartz, at 589 nm, mean over directions, high-temperature form).", "Measured: refractive index 1.54 (high (β) quartz, at 589 nm, average over directions, high-temperature form).", "Measured: size of the birefringence 0.007 (high quartz, at 589 nm).", "Measured: size of the birefringence 0.007 (β-quartz (high temperature), high-temperature phase)."], "ground_state": {"method": "r²SCAN", "program": "dft", "energy_above_hull_meV_per_atom": 10, "magnetic_order": "none"}, "notes_on_the_results": {"notes": ["Every transition is moved up by 1.20 eV, which makes the least direct gap 7.69 eV, as in HSE06. The band gap in HSE06 is 7.50 eV, and without phonons nothing is absorbed between the two.", "The transition across r²SCAN's least direct gap, at Γ, is forbidden or nearly so: its Kane energy 2|p|²/m is under 0.01 eV. The first transition at that point whose mean Kane energy is 1 eV or more lies 1.55 eV higher.", "Direct absorption that is under 1 per μm, but can still matter in a thick piece, begins at the least direct gap of 7.69 eV.", "The polarisations' onsets lie close together: their spread, from where one reaches 1 per μm to where all do, is 0.02 eV.", "Up to 15 eV, the mean ε₂, smoothed, has peaks of 3.1 at 11.9 eV and 2.3 at 13.2 eV.", "The remaining notes are on the crystal's structure and ground state.", "The crystal lies 10 meV per atom above another structure of this formula, a measured one (COD 9005017) in space group P3_221."]}, "run_times": {"this_property": ["HSE06 single point with band energies (9 atoms, 4×4×4 k-mesh, bands at 1 k-point): 10 s on 16 vCPUs (Intel Xeon).", "r²SCAN single point with independent-particle optics, 2 runs (9 atoms, 180 k-points): 13 s (1 k-point for the optics, 19 empty bands) and 3.0 min (29 empty bands) on 4 vCPUs (Intel Xeon).", "Together these used 16 vCPU-minutes."]}}